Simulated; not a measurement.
{"series": "Ions by the loss of NMe2 from SiBr(NMe2)ₙ, in the gas", "what_changes": "the number of NMe2 ligands, n", "about": "These values are gathered from the members' own records, and the series may have further members that aren't given here. A pair of members is compared in the methods that have both. The methods disagree on it if two put it in opposite orders, each by more than any stated margin, and it's otherwise too close to tell if one is within that margin. Signs are counted likewise. A percentage is null where the mean size is within the margin. Agreement between methods doesn't show that they're right.", "quantities": [{"quantity": "the threshold at 0 K of dissociative attachment, with the electron on what is lost, in eV", "methods_and_checks": ["A threshold is the least energy that an electron has to bring for the parts at rest, with no barrier or resonance calculated, and a negative one means that the step gives out energy. Single points in PySCF, in a triple-zeta basis with diffuse functions (quadruple zeta for CCSD(T)), on ωB97X-D3(BJ) structures, with a shared spin–orbit shift and, unless the value is vertical, zero-point energy. A member may never have been made. Each ion has the lowest form that any start reached. Other isomers weren't searched for, and may lie lower. Thresholds of attachment aren't checked against measurements."], "members": [{"member": "e⁻ + SiBr(NMe2) → SiBr + NMe2⁻", "ωB97M-V": 3.57, "PBE0-D3(BJ)": 3.45, "r²SCAN-D4": 3.35, "B2GP-PLYP-D3(BJ)": 3.54, "CCSD(T)": 3.53}, {"member": "e⁻ + SiBr(NMe2)2 → SiBr(NMe2) + NMe2⁻", "ωB97M-V": 1.36, "PBE0-D3(BJ)": 1.6, "r²SCAN-D4": 1.58, "B2GP-PLYP-D3(BJ)": 1.53, "CCSD(T)": 1.46}, {"member": "e⁻ + SiBr(NMe2)3 → SiBr(NMe2)2 + NMe2⁻", "ωB97M-V": 3.77, "PBE0-D3(BJ)": 3.54, "r²SCAN-D4": 3.35, "B2GP-PLYP-D3(BJ)": 3.68}], "agreement": {"margin": 0.05, "all methods": {"on_each_member's_sign": {"agree": 3, "disagree": 0}, "on_each_pair's_order": {"agree": 2, "disagree": 0, "too_close_to_tell": 1}}, "PBE0-D3(BJ) against ωB97M-V": {"on_each_member's_sign": {"agree": 3, "disagree": 0}, "on_each_pair's_order": {"agree": 3, "disagree": 0}, "mean_difference": -0.0367, "mean_absolute_difference_as_percent_of_the_mean_size": 6.8, "mean_absolute_difference_in_changes_between_members_as_percent_of_their_mean_size": 19.5}, "r²SCAN-D4 against ωB97M-V": {"on_each_member's_sign": {"agree": 3, "disagree": 0}, "on_each_pair's_order": {"agree": 2, "disagree": 0, "too_close_to_tell": 1}, "mean_difference": -0.14, "mean_absolute_difference_as_percent_of_the_mean_size": 9.9, "mean_absolute_difference_in_changes_between_members_as_percent_of_their_mean_size": 26.6}, "B2GP-PLYP-D3(BJ) against ωB97M-V": {"on_each_member's_sign": {"agree": 3, "disagree": 0}, "on_each_pair's_order": {"agree": 3, "disagree": 0}, "mean_difference": 0.0167, "mean_absolute_difference_as_percent_of_the_mean_size": 3.3, "mean_absolute_difference_in_changes_between_members_as_percent_of_their_mean_size": 10.8}, "CCSD(T) against ωB97M-V": {"on_each_member's_sign": {"agree": 2, "disagree": 0}, "on_each_pair's_order": {"agree": 1, "disagree": 0}, "mean_difference": 0.03, "mean_absolute_difference_as_percent_of_the_mean_size": 2.8, "mean_absolute_difference_in_changes_between_members_as_percent_of_their_mean_size": 6.3}}}, {"quantity": "the threshold at 0 K of dissociative ionisation, in eV", "methods_and_checks": ["A threshold is the least energy that an electron has to bring for the parts at rest, with no barrier or resonance calculated, and a negative one means that the step gives out energy. Single points in PySCF, in a triple-zeta basis with diffuse functions (quadruple zeta for CCSD(T)), on ωB97X-D3(BJ) structures, with a shared spin–orbit shift and, unless the value is vertical, zero-point energy. A member may never have been made. Each ion has the lowest form that any start reached. Other isomers weren't searched for, and may lie lower. The check that follows covers only the members that are marked as within it. On 16 measured thresholds of dissociative ionisation (of halomethanes, three hydrides and three carbonyls), ωB97M-V is off by a mean of 0.25 eV (2.1%), which passes the limit of 3% that was set beforehand, as do its trends."], "members": [{"member": "e⁻ + SiBr(NMe2) → SiBr⁺ + NMe2 + 2 e⁻", "ωB97M-V": 11.14, "PBE0-D3(BJ)": 11.24, "r²SCAN-D4": 11.18, "B2GP-PLYP-D3(BJ)": 11.23, "CCSD(T)": 11.31}, {"member": "e⁻ + SiBr(NMe2)2 → SiBr(NMe2)⁺ + NMe2 + 2 e⁻", "ωB97M-V": 10.35, "PBE0-D3(BJ)": 10.31, "r²SCAN-D4": 10.18, "B2GP-PLYP-D3(BJ)": 10.34, "CCSD(T)": 10.45}, {"member": "e⁻ + SiBr(NMe2)3 → SiBr(NMe2)2⁺ + NMe2 + 2 e⁻", "ωB97M-V": 9.93, "PBE0-D3(BJ)": 9.8, "r²SCAN-D4": 9.65, "B2GP-PLYP-D3(BJ)": 9.85}], "agreement": {"margin": 0.05, "all methods": {"on_each_member's_sign": {"agree": 3, "disagree": 0}, "on_each_pair's_order": {"agree": 3, "disagree": 0}}, "PBE0-D3(BJ) against ωB97M-V": {"on_each_member's_sign": {"agree": 3, "disagree": 0}, "on_each_pair's_order": {"agree": 3, "disagree": 0}, "mean_difference": -0.0233, "mean_absolute_difference_as_percent_of_the_mean_size": 0.9, "mean_absolute_difference_in_changes_between_members_as_percent_of_their_mean_size": 19.0}, "r²SCAN-D4 against ωB97M-V": {"on_each_member's_sign": {"agree": 3, "disagree": 0}, "on_each_pair's_order": {"agree": 3, "disagree": 0}, "mean_difference": -0.137, "mean_absolute_difference_as_percent_of_the_mean_size": 1.6, "mean_absolute_difference_in_changes_between_members_as_percent_of_their_mean_size": 26.4}, "B2GP-PLYP-D3(BJ) against ωB97M-V": {"on_each_member's_sign": {"agree": 3, "disagree": 0}, "on_each_pair's_order": {"agree": 3, "disagree": 0}, "mean_difference": 0.0, "mean_absolute_difference_as_percent_of_the_mean_size": 0.6, "mean_absolute_difference_in_changes_between_members_as_percent_of_their_mean_size": 14.0}, "CCSD(T) against ωB97M-V": {"on_each_member's_sign": {"agree": 2, "disagree": 0}, "on_each_pair's_order": {"agree": 1, "disagree": 0}, "mean_difference": 0.135, "mean_absolute_difference_as_percent_of_the_mean_size": 1.3, "mean_absolute_difference_in_changes_between_members_as_percent_of_their_mean_size": 8.9}}}, {"quantity": "the threshold at 0 K of dissociative attachment, with the electron on what remains, in eV", "methods_and_checks": ["A threshold is the least energy that an electron has to bring for the parts at rest, with no barrier or resonance calculated, and a negative one means that the step gives out energy. Single points in PySCF, in a triple-zeta basis with diffuse functions (quadruple zeta for CCSD(T)), on ωB97X-D3(BJ) structures, with a shared spin–orbit shift and, unless the value is vertical, zero-point energy. A member may never have been made. Each ion has the lowest form that any start reached. Other isomers weren't searched for, and may lie lower. Thresholds of attachment aren't checked against measurements."], "members": [{"member": "e⁻ + SiBr(NMe2) → SiBr⁻ + NMe2", "ωB97M-V": 2.8, "PBE0-D3(BJ)": 2.43, "r²SCAN-D4": 2.28, "B2GP-PLYP-D3(BJ)": 2.72, "CCSD(T)": 2.69}, {"member": "e⁻ + SiBr(NMe2)2 → SiBr(NMe2)⁻ + NMe2", "ωB97M-V": 1.49, "PBE0-D3(BJ)": 1.48, "r²SCAN-D4": 1.43, "B2GP-PLYP-D3(BJ)": 1.61, "CCSD(T)": 1.56}, {"member": "e⁻ + SiBr(NMe2)3 → SiBr(NMe2)2⁻ + NMe2", "ωB97M-V": 2.34, "PBE0-D3(BJ)": 2.3, "r²SCAN-D4": 2.18, "B2GP-PLYP-D3(BJ)": 2.45}], "agreement": {"margin": 0.05, "all methods": {"on_each_member's_sign": {"agree": 3, "disagree": 0}, "on_each_pair's_order": {"agree": 3, "disagree": 0}}, "PBE0-D3(BJ) against ωB97M-V": {"on_each_member's_sign": {"agree": 3, "disagree": 0}, "on_each_pair's_order": {"agree": 3, "disagree": 0}, "mean_difference": -0.14, "mean_absolute_difference_as_percent_of_the_mean_size": 6.3, "mean_absolute_difference_in_changes_between_members_as_percent_of_their_mean_size": 27.5}, "r²SCAN-D4 against ωB97M-V": {"on_each_member's_sign": {"agree": 3, "disagree": 0}, "on_each_pair's_order": {"agree": 3, "disagree": 0}, "mean_difference": -0.247, "mean_absolute_difference_as_percent_of_the_mean_size": 11.2, "mean_absolute_difference_in_changes_between_members_as_percent_of_their_mean_size": 35.1}, "B2GP-PLYP-D3(BJ) against ωB97M-V": {"on_each_member's_sign": {"agree": 3, "disagree": 0}, "on_each_pair's_order": {"agree": 3, "disagree": 0}, "mean_difference": 0.05, "mean_absolute_difference_as_percent_of_the_mean_size": 4.7, "mean_absolute_difference_in_changes_between_members_as_percent_of_their_mean_size": 15.3}, "CCSD(T) against ωB97M-V": {"on_each_member's_sign": {"agree": 2, "disagree": 0}, "on_each_pair's_order": {"agree": 1, "disagree": 0}, "mean_difference": -0.02, "mean_absolute_difference_as_percent_of_the_mean_size": 4.2, "mean_absolute_difference_in_changes_between_members_as_percent_of_their_mean_size": 13.7}}}]}